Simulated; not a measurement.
{"film": "amorphous InGaZnO₄ of low density (5.53 g/cm³)", "defect": "none", "method": "Plane-wave PAW DFT in VASP 6.6.1, with the potentials In_d, Ga_d_GW, Zn, O and H, at 450 eV, in a periodic amorphous cell of about 72 metal atoms, made self-consistent at the one k-point (¼, ¼, ¼). Each run begins with a rough one in PBEsol, which in a charged cell gives a BRMIX warning, as it starts from neutral atoms. Every run is a single point at a structure that r²SCAN relaxed in our DFT code, in a cell that a learned potential had quenched. The O K edge is the absorption of X-rays by one O's 1s electron, in the dipole approximation, as the mean of three polarisations. The cell is made self-consistent, without spin, with a whole 1s electron or half of one taken from that O and from the cell, in the meta-GGA r²SCAN or LAK. With that density held, the empty levels are found at four special k-points. A line's energy is its level, plus the cost in total energy of the whole hole in the same functional, plus one constant for each method, which puts crystalline ZnO's highest peak at 537.6 eV, the median of seven published spectra, which span 1.1 eV. Lines are Gaussians, 1 eV wide at half height, and there are no vibrations or excitations of a second electron. Everything is for 528 to 548 eV. The edge is where the cross-section first reaches 0.25 Mb, the mean energy is weighted by it, and a peak is a maximum that stands out by 3% of the highest. An initial-state shift is the depth of r²SCAN's 1s level with no hole, less the mean in the perfect cell. The O were drawn at random. In, Ga and Zn count as bonded to O within 2.65, 2.35 and 2.5 Å, and to H within 2.45, 2.2 and 2.25, and H to O within 1.3.", "film's_making": "The film is modelled by 8 cubic, periodic and stoichiometric cells of 168 atoms, with no surface and no hydrogen of their own. A learned potential cooled each from a melt, at 10 K/ps from 1,900 to 700 K, in a swollen box that it then released, which left it less dense, with wider voids. r²SCAN relaxed the cells to zero pressure, though a cube keeps a shear stress of about 1 GPa, and aged them: it put a vacancy (neutral, and +2) or a proton at each O, or a hydride beside each metal atom, relaxed, undid that and relaxed again, and kept any form that was over 0.04 eV lower with no O–O or metal–metal bond. A wider search can still find lower ones. A sputtered or ALD film isn't made so, and its structure may differ.", "known_errors": "At three sites in r²SCAN with a whole hole, a 3×3×3 mesh in place of the four k-points changed the cross-section by 1% on average, and moved the edge and peaks by at most 0.1 eV, though a faint peak can come or go. No larger cell was tried, and no second code has repeated a spectrum.", "lab_check": "Six measured peaks of crystalline β-Ga₂O₃, In₂O₃ and Mg(OH)₂ were compared with our nearest ones. On the scale that we had fixed beforehand, from the highest peaks of ZnO and MgO, r²SCAN's with a whole hole were 1.0 eV off on average, or 30% of the peaks' spacing, which misses our bar of 15%. That matched different peaks of MgO, so after seeing the spectra we set the scale here on ZnO alone. On it the miss is 0.5 eV (15%) with a whole hole in either functional, which is no fresh test. Half a hole does as well on the oxides, but gives no separate first peak in the hydroxide. The heights weren't checked, and we found no measured spectrum of a film like these or of a defect.", "series": "O K edges: perfect cells of amorphous InGaZnO₄ of low density (5.53 g/cm³)", "cell": {"name": "cell 5", "atoms": "In24 Ga24 Zn24 O96", "side_Å": 13.09, "film's_density_g/cm³": 5.53}, "atoms": [{"O": "atom 94", "neighbours_(and_how_many_O_each_metal_has)": "Ga at 1.76 Å (4 O), Ga at 1.79 Å (4 O)", "initial-state_shift_in_r²SCAN_eV": -0.94, "cross-section_in_Mb_at_every_0.5_eV_from_528_eV": {"r²SCAN, whole hole": "0.00 0.00 0.00 0.00 0.01 0.05 0.15 0.27 0.40 0.52 0.58 0.69 0.92 1.05 1.01 0.89 0.80 0.81 0.79 0.67 0.54 0.46 0.44 0.44 0.44 0.43 0.40 0.37 0.37 0.37 0.36 0.38 0.40 0.39 0.37 0.36 0.37 0.40 0.39 0.38 0.39"}, "peaks_in_eV_(and_Mb)": {"r²SCAN, whole hole": "534.6 (1.06), 544.0 (0.40)", "r²SCAN, half a hole": "534.8 (1.07), 536.6 (1.12)", "LAK, whole hole": "534.4 (1.07), 543.8 (0.39)"}, "edge_eV": {"r²SCAN, whole hole": 531.4, "r²SCAN, half a hole": 531.83, "LAK, whole hole": 531.25}, "mean_energy_eV": {"r²SCAN, whole hole": 538.41, "r²SCAN, half a hole": 538.81, "LAK, whole hole": 538.26}}, {"O": "atom 123", "neighbours_(and_how_many_O_each_metal_has)": "Ga at 1.81 Å (4 O), Ga at 1.83 Å (4 O), In at 2.18 Å (6 O)", "initial-state_shift_in_r²SCAN_eV": -0.31, "cross-section_in_Mb_at_every_0.5_eV_from_528_eV": {"r²SCAN, whole hole": "0.00 0.00 0.00 0.00 0.00 0.01 0.02 0.06 0.14 0.30 0.52 0.75 0.87 0.84 0.72 0.71 0.84 1.00 1.03 0.98 0.91 0.75 0.66 0.64 0.63 0.61 0.58 0.57 0.53 0.45 0.39 0.35 0.31 0.31 0.36 0.36 0.34 0.33 0.31 0.30 0.28"}, "peaks_in_eV_(and_Mb)": {"r²SCAN, whole hole": "534.1 (0.87), 536.8 (1.04), 545.3 (0.37)", "r²SCAN, half a hole": "534.3 (0.75), 537.4 (1.16), 544.9 (0.45)", "LAK, whole hole": "534.1 (0.81), 536.6 (1.00), 545.1 (0.37)"}, "edge_eV": {"r²SCAN, whole hole": 532.38, "r²SCAN, half a hole": 532.38, "LAK, whole hole": 532.35}, "mean_energy_eV": {"r²SCAN, whole hole": 538.76, "r²SCAN, half a hole": 539.21, "LAK, whole hole": 538.75}}, {"O": "atom 108", "neighbours_(and_how_many_O_each_metal_has)": "Ga at 1.85 Å (5 O), Ga at 1.87 Å (4 O), In at 2.19 Å (5 O)", "initial-state_shift_in_r²SCAN_eV": -0.22, "cross-section_in_Mb_at_every_0.5_eV_from_528_eV": {"r²SCAN, whole hole": "0.00 0.00 0.00 0.00 0.00 0.01 0.04 0.13 0.26 0.40 0.58 0.77 0.93 0.85 0.70 0.76 0.80 0.80 0.96 1.03 0.83 0.64 0.54 0.47 0.43 0.47 0.53 0.58 0.57 0.51 0.43 0.41 0.45 0.49 0.49 0.45 0.41 0.38 0.37 0.36 0.35"}, "peaks_in_eV_(and_Mb)": {"r²SCAN, whole hole": "534.1 (0.94), 537.3 (1.05), 541.7 (0.58), 544.8 (0.50)", "r²SCAN, half a hole": "534.3 (0.94), 537.3 (1.13), 541.9 (0.73), 544.4 (0.59)", "LAK, whole hole": "534.1 (0.92), 537.2 (1.02), 541.8 (0.58), 544.7 (0.47)"}, "edge_eV": {"r²SCAN, whole hole": 531.97, "r²SCAN, half a hole": 532.03, "LAK, whole hole": 531.88}, "mean_energy_eV": {"r²SCAN, whole hole": 538.93, "r²SCAN, half a hole": 539.29, "LAK, whole hole": 538.88}}, {"O": "atom 83", "neighbours_(and_how_many_O_each_metal_has)": "Ga at 1.83 Å (4 O), Ga at 1.89 Å (4 O), In at 2.20 Å (6 O)", "initial-state_shift_in_r²SCAN_eV": 0.02, "cross-section_in_Mb_at_every_0.5_eV_from_528_eV": {"r²SCAN, whole hole": "0.00 0.00 0.00 0.00 0.00 0.00 0.02 0.07 0.16 0.25 0.36 0.64 1.10 1.26 1.05 0.90 0.91 0.98 0.94 0.89 0.88 0.78 0.64 0.56 0.52 0.53 0.52 0.41 0.32 0.29 0.30 0.30 0.28 0.28 0.31 0.34 0.34 0.33 0.31 0.31 0.32"}, "peaks_in_eV_(and_Mb)": {"r²SCAN, whole hole": "534.4 (1.27), 536.6 (0.98)", "r²SCAN, half a hole": "537.8 (1.17), 540.4 (0.79), 545.4 (0.39)", "LAK, whole hole": "534.2 (1.20)"}, "edge_eV": {"r²SCAN, whole hole": 532.49, "r²SCAN, half a hole": 532.84, "LAK, whole hole": 532.45}, "mean_energy_eV": {"r²SCAN, whole hole": 538.42, "r²SCAN, half a hole": 538.85, "LAK, whole hole": 538.36}}, {"O": "atom 166", "neighbours_(and_how_many_O_each_metal_has)": "Ga at 1.91 Å (5 O), Zn at 2.01 Å (4 O), Zn at 2.03 Å (4 O), Zn at 2.19 Å (5 O)", "initial-state_shift_in_r²SCAN_eV": 0.36, "cross-section_in_Mb_at_every_0.5_eV_from_528_eV": {"r²SCAN, whole hole": "0.00 0.00 0.00 0.00 0.00 0.00 0.02 0.08 0.20 0.40 0.72 1.00 1.11 1.15 1.07 0.92 0.83 0.87 0.96 0.88 0.70 0.57 0.51 0.48 0.49 0.53 0.48 0.40 0.34 0.33 0.35 0.36 0.38 0.40 0.40 0.38 0.35 0.36 0.39 0.40 0.38"}, "peaks_in_eV_(and_Mb)": {"r²SCAN, whole hole": "534.5 (1.15), 537.0 (0.96), 540.5 (0.53), 544.8 (0.40)", "r²SCAN, half a hole": "534.9 (1.30), 537.0 (1.21), 540.2 (0.74), 544.7 (0.48), 547.1 (0.46)", "LAK, whole hole": "534.4 (1.12), 537.0 (0.93), 540.5 (0.51), 545.0 (0.39), 547.3 (0.39)"}, "edge_eV": {"r²SCAN, whole hole": 532.16, "r²SCAN, half a hole": 532.07, "LAK, whole hole": 532.04}, "mean_energy_eV": {"r²SCAN, whole hole": 538.45, "r²SCAN, half a hole": 538.73, "LAK, whole hole": 538.4}}, {"O": "atom 110", "neighbours_(and_how_many_O_each_metal_has)": "Ga at 1.90 Å (4 O), Ga at 1.94 Å (5 O), Zn at 2.12 Å (5 O), In at 2.17 Å (6 O)", "initial-state_shift_in_r²SCAN_eV": 0.15, "cross-section_in_Mb_at_every_0.5_eV_from_528_eV": {"r²SCAN, whole hole": "0.00 0.00 0.00 0.00 0.00 0.00 0.01 0.04 0.11 0.22 0.46 0.81 1.13 1.22 1.13 1.01 0.89 0.83 0.77 0.69 0.60 0.53 0.50 0.51 0.50 0.51 0.54 0.56 0.56 0.52 0.52 0.55 0.55 0.54 0.48 0.38 0.36 0.37 0.36 0.34 0.35"}, "peaks_in_eV_(and_Mb)": {"r²SCAN, whole hole": "534.4 (1.22), 541.7 (0.56)", "r²SCAN, half a hole": "534.9 (1.26), 541.6 (0.69), 544.1 (0.68)", "LAK, whole hole": "534.4 (1.18), 543.6 (0.55)"}, "edge_eV": {"r²SCAN, whole hole": 532.58, "r²SCAN, half a hole": 532.61, "LAK, whole hole": 532.53}, "mean_energy_eV": {"r²SCAN, whole hole": 538.93, "r²SCAN, half a hole": 539.27, "LAK, whole hole": 538.92}}, {"O": "atom 135", "neighbours_(and_how_many_O_each_metal_has)": "Ga at 1.86 Å (4 O), Zn at 1.88 Å (4 O), Zn at 1.98 Å (4 O)", "initial-state_shift_in_r²SCAN_eV": -0.12, "cross-section_in_Mb_at_every_0.5_eV_from_528_eV": {"r²SCAN, whole hole": "0.00 0.00 0.00 0.00 0.00 0.01 0.03 0.08 0.18 0.39 0.68 0.93 1.01 0.95 0.91 0.97 1.02 0.93 0.77 0.62 0.51 0.52 0.59 0.63 0.59 0.50 0.46 0.43 0.38 0.35 0.38 0.44 0.45 0.46 0.45 0.41 0.40 0.40 0.38 0.38 0.39"}, "peaks_in_eV_(and_Mb)": {"r²SCAN, whole hole": "533.9 (1.01), 535.9 (1.02), 539.5 (0.63), 544.6 (0.46)", "r²SCAN, half a hole": "536.4 (1.18), 539.3 (0.86), 544.2 (0.55)", "LAK, whole hole": "534.0 (0.94), 536.0 (0.96), 539.3 (0.61), 544.5 (0.46)"}, "edge_eV": {"r²SCAN, whole hole": 532.19, "r²SCAN, half a hole": 532.19, "LAK, whole hole": 532.0}, "mean_energy_eV": {"r²SCAN, whole hole": 538.71, "r²SCAN, half a hole": 539.06, "LAK, whole hole": 538.64}}, {"O": "atom 127", "neighbours_(and_how_many_O_each_metal_has)": "Ga at 1.84 Å (4 O), Zn at 2.05 Å (4 O), Zn at 2.14 Å (4 O), Zn at 2.21 Å (5 O)", "initial-state_shift_in_r²SCAN_eV": 0.14, "cross-section_in_Mb_at_every_0.5_eV_from_528_eV": {"r²SCAN, whole hole": "0.00 0.00 0.00 0.00 0.00 0.02 0.09 0.22 0.39 0.60 0.79 0.89 0.92 0.91 0.86 0.83 0.83 0.84 0.76 0.70 0.71 0.67 0.63 0.61 0.56 0.57 0.56 0.52 0.48 0.42 0.38 0.33 0.32 0.34 0.34 0.31 0.30 0.31 0.33 0.34 0.34"}, "peaks_in_eV_(and_Mb)": {"r²SCAN, whole hole": "534.2 (0.92)", "r²SCAN, half a hole": "534.6 (1.04), 536.3 (0.98), 538.8 (0.88)", "LAK, whole hole": "534.0 (0.86), 536.4 (0.83), 544.7 (0.34)"}, "edge_eV": {"r²SCAN, whole hole": 531.59, "r²SCAN, half a hole": 531.7, "LAK, whole hole": 531.43}, "mean_energy_eV": {"r²SCAN, whole hole": 538.32, "r²SCAN, half a hole": 538.65, "LAK, whole hole": 538.25}}], "mean_spectrum_of_those_atoms": {"cross-section_in_Mb_at_every_0.5_eV_from_528_eV": {"r²SCAN, whole hole": "0.00 0.00 0.00 0.00 0.00 0.01 0.05 0.12 0.23 0.39 0.59 0.81 1.00 1.03 0.93 0.87 0.87 0.88 0.87 0.81 0.71 0.61 0.56 0.54 0.52 0.52 0.51 0.48 0.44 0.41 0.39 0.39 0.39 0.40 0.40 0.37 0.36 0.36 0.35 0.35 0.35", "r²SCAN, half a hole": "0.00 0.00 0.00 0.00 0.01 0.02 0.06 0.13 0.22 0.35 0.48 0.64 0.84 0.99 1.00 0.94 0.95 1.05 1.06 0.99 0.90 0.84 0.78 0.72 0.70 0.69 0.64 0.60 0.56 0.52 0.50 0.48 0.48 0.49 0.46 0.44 0.43 0.41 0.40 0.40 0.40", "LAK, whole hole": "0.00 0.00 0.00 0.00 0.00 0.02 0.07 0.14 0.26 0.42 0.61 0.81 0.98 0.99 0.90 0.85 0.86 0.87 0.85 0.76 0.65 0.58 0.54 0.51 0.50 0.50 0.49 0.46 0.43 0.40 0.39 0.39 0.39 0.39 0.39 0.36 0.35 0.35 0.35 0.35 0.34"}, "peaks_in_eV_(and_Mb)": {"r²SCAN, whole hole": "534.3 (1.04)", "r²SCAN, half a hole": "534.8 (1.01), 536.8 (1.07)", "LAK, whole hole": "534.2 (1.01)"}, "edge_eV": {"r²SCAN, whole hole": 532.08, "r²SCAN, half a hole": 532.13, "LAK, whole hole": 531.98}, "mean_energy_eV": {"r²SCAN, whole hole": 538.62, "r²SCAN, half a hole": 538.98, "LAK, whole hole": 538.56}}, "run_times": ["r²SCAN ground state, with core levels and field gradients, in VASP (168 atoms): 653 s on 16 vCPUs (Intel Xeon).", "r²SCAN single point with a core hole, and its absorption at that density, in VASP, 8 runs (168 atoms): 1,908 to 2,868 s each on 16 vCPUs (AMD EPYC, Intel Xeon).", "r²SCAN single point with half a core hole, and its absorption at that density, in VASP, 8 runs (168 atoms): 1,525 to 3,513 s each on 16 vCPUs (AMD EPYC, Intel Xeon).", "LAK single point with a core hole, and its absorption at that density, in VASP, 8 runs (168 atoms): 1,638 to 2,912 s each on 16 vCPUs (AMD EPYC, Intel Xeon).", "LAK ground state, with core levels and field gradients, in VASP (168 atoms): 580 s on 16 vCPUs (Intel Xeon)."]}